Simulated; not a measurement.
{"formula": "CsAgCu2I4", "space_group": "I222", "property": "Bader charges", "method": {"name": "r²SCAN+rVV10, with Bader's analysis of the density", "program": "our DFT code", "known_error": "In our tests on over 100 crystals, our DFT code's and VASP's mean charges of an element differed by 0.01 e in the median, and by about 0.3 e at most, in perchlorates, where our DFT code's match a calculation with all the electrons."}, "notes": ["A Bader charge is not an oxidation state: in a salt it's usually smaller, and in an alloy it also counts how the atoms share the space.", "Our own script averages the atoms' charges, and gives any maximum of the density on a bond between two like atoms of a non-metal or metalloid to those atoms.", "The values leave out spin–orbit coupling.", "The remaining notes are on the crystal's structure and ground state.", "r²SCAN binds monovalent Cu in halides too weakly against divalent Cu and the metal, by 0.3 to 0.5 eV for each Cu atom in our tests against measurement. So it makes the real CuCl, CuBr and CuI unstable, and halides with less Cu too stable.", "r²SCAN+rVV10 puts Cu's and Ag's filled d levels too high, so such a compound's gap is typically 1 to 2 eV too narrow, and can close."], "values": {"mean_charges_e": {"Cs": 0.81, "Ag": 0.34, "Cu": 0.32, "I": -0.45}, "mean_basin_volumes_Å3": {"Cs": 37.8, "Ag": 24.4, "Cu": 19.6, "I": 46.3}}, "structure": {"cell": {"a": 7.305, "b": 8.994, "c": 9.102}, "sites": [["Cs", "2a", 0, 0, 0], ["Ag", "2c", 0, 0, 0.5], ["Cu", "4j", 0, 0.5, 0.1379], ["I", "8k", 0.2469, 0.1736, 0.3281]], "relaxed_in": "r²SCAN+rVV10", "starting_structure": "a calculated one from the Alexandria database"}, "ground_state": {"method": "r²SCAN+rVV10", "program": "our DFT code", "energy_above_hull_meV_per_atom": 75, "magnetic_order": "none"}, "notes_on_the_results": {"notes": ["The basins leave out 4% of the cell, where the density is under 0.001 electrons per bohr³."]}, "run_times": {"this_property": ["Our DFT code, r²SCAN+rVV10 single point with Bader charges (8 atoms, 5×5×5 k-mesh): 75 s on 4 vCPUs (Intel Xeon)."]}}